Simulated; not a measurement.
{"formula": "LiCuCoF6", "space_group": "P4_2nm", "property": "electric field gradients and quadrupole couplings", "method": {"name": "r²SCAN+U (U = 3 eV on Cu and 2.3 eV on Co)", "program": "dft", "known_error": "In our tests on 74 crystals, none a known magnet or with a U, 83 quadrupole couplings lay typically 10% from the measured ones, but small ones can be far off, and in four salts with nearly degenerate d orbitals Fe's Mössbauer splittings were mostly 1.6 to 3 times too large."}, "notes": ["The gradients are for atoms at rest. Vzz is the tensor's principal value of largest size. A coupling is the size of eQVzz/h, for the isotope's tabulated quadrupole moment Q (Stone, IAEA, INDC(NDS)-0833, 2021). A site's number counts its element's sites in the structure's order.", "The gradients are those of the magnetic state, whose order, uneven filling of the orbitals or slight distortion can give a site a gradient or an asymmetry that the structure's symmetry forbids. Where it makes a site's atoms differ, the largest is given. An NQR line leaves out the hyperfine field of that order, which would split it.", "The remaining notes are on the crystal's structure and ground state.", "In our tests on five chlorides and bromides, the gap in r²SCAN with a U was up to 1.5 eV too narrow. We have tested no fluoride, whose gap may be several eV too narrow.", "r²SCAN+U can choose the wrong magnetic order, or give one to a crystal that really has none.", "Where Cu is beyond divalent, the gap and the moments can be false: r²SCAN with a U gave both to LaCuO₃, whose films are paramagnetic metals (Wang et al., arXiv:2504.07369, 2025)."], "caution": "Some of these results are doubtful; see the notes after them.", "values": {"sites": {"Li": {"Vzz_1e21_V_per_m2": -0.12, "asymmetry": 0.14, "isotope": "7Li", "quadrupole_coupling_size_MHz": 0.116, "highest_NQR_line_MHz": 0.058}, "Cu": {"Vzz_1e21_V_per_m2": 29.1, "asymmetry": 0.19, "Vzz_axis": "at right angles to c (towards a neighbouring F)", "isotope": "63Cu", "quadrupole_coupling_size_MHz": 155, "highest_NQR_line_MHz": 77.8}, "Co": {"Vzz_1e21_V_per_m2": 18.2, "asymmetry": 0.12, "isotope": "59Co", "quadrupole_coupling_size_MHz": 185, "highest_NQR_line_MHz": 39.5}, "F1": {"Vzz_1e21_V_per_m2": 6.94, "asymmetry": 0.93}, "F2": {"Vzz_1e21_V_per_m2": 11.1, "asymmetry": 0.47}, "F3": {"Vzz_1e21_V_per_m2": 9.36, "asymmetry": 0.56}}}, "structure": {"cell": {"a": 4.533, "c": 9.339}, "sites": [["Li", "2a", 0, 0, 0], ["Cu", "2a", 0, 0, 0.3354], ["Co", "2a", 0, 0, 0.6662], ["F", "4c", 0.1989, 0.1989, 0.5107], ["F", "4c", 0.2031, 0.2031, 0.8278], ["F", "4c", 0.2116, 0.2116, 0.1676]], "relaxed_in": "r²SCAN+U (U = 3 eV on Cu and 2.3 eV on Co)", "starting_structure": "a calculated one from the Materials Project"}, "ground_state": {"method": "r²SCAN+U", "program": "dft", "energy_above_hull_meV_per_atom": 7, "magnetic_order": "antiferromagnetic"}, "notes_on_the_results": {"notes": ["By Löwdin's projections, Cu's d orbitals hold 9.13 electrons, and dxy + dx²−y² − (dxz + dyz)/2 − dz² is +0.81, with z along the axis of Vzz. These counts move charge from anions to cations, so they compare only between sites with like neighbours, and to about 0.03 electron. A positive imbalance makes Vzz more positive, but uneven p orbitals, which aren't counted, often outweigh it.", "Where the asymmetry is near 1, Vzz's sign and axis say little.", "The remaining notes are on the crystal's structure and ground state.", "The electrons with a U may settle in several states, and this is the lowest that a search found in this cell."]}, "run_times": {"this_property": ["r²SCAN+U single point with electric field gradients (18 atoms, 192 k-points, spin-polarised): 39 s on 16 vCPUs (Intel Xeon).", "r²SCAN+U single point (18 atoms, 192 k-points, spin-polarised): 60 s on 16 vCPUs (Intel Xeon).", "Together these used 26 vCPU-minutes."]}}